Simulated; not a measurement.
{"formula": "SnWO4", "space_group": "Pnna", "property": "surface energy and band edges", "of": {"face": "(1 1 0)", "termination": "O, with O at 0.47 Å, O at 0.88 Å, W at 1.29 Å and O at 1.86 Å beneath it as cut"}, "method": {"name": "r²SCAN on a slab, with HSE06 for the band edges that are marked so", "program": "dft", "known_error": "In our tests on ten faces, ionisation energies were on average 0.4 eV off in HSE06 and 0.8 in r²SCAN, and up to 1.1 and 1.7 too low (MgO), and seven faces' affinities 0.3 and 0.4 eV off on average, and up to 0.9 and 1.2; the surface energy is untested."}, "notes": ["The cut isn't flat, but goes round some atoms.", "The cut breaks 6.1 Sn–O (2.18 to 2.37 Å) and 6.1 W–O (2.14 Å) bonds per nm², besides 3.1 Sn–O (2.87 Å) contacts, for the two new faces together.", "The slab is bare and stoichiometric. A learned potential (PET-OMat) chose its cut and starting positions, from which r²SCAN relaxed it, with its middle held. A reconstruction may have been missed.", "The values leave out spin–orbit coupling.", "The remaining notes are on the crystal's structure and ground state.", "The gap in r²SCAN is typically 20 to 30% too narrow, by our tests."], "caution": "Some of these results are doubtful; see the notes after them.", "structure": {"cell": {"a": 5.629, "b": 11.713, "c": 5.017}, "sites": [["Sn", "4c", 0.25, 0, 0.2132], ["W", "4d", 0.6616, 0.25, 0.25], ["O", "8e", 0.0965, 0.1049, 0.8988], ["O", "8e", 0.1311, 0.7036, 0.999]], "relaxed_in": "r²SCAN", "starting_structure": "a measured one from the Crystallography Open Database", "slab": {"atoms": 96, "thickness_A": 20.3, "surface_cell": {"a": 5.02, "b": 13.0, "gamma": 90.0}}}, "values": {"surface_energy_J_per_m2": 0.49, "ionisation_energy_eV": 5.94, "electron_affinity_eV": 4.4, "ionisation_energy_hse06_eV": 6.28, "electron_affinity_hse06_eV": 4.17, "gap_at_face_eV": 1.54, "tensile_surface_stress_averaged_over_directions_N_per_m": -0.4, "outer_atoms_move_out_from_slab_middle_A": {"O": 0.07}}, "ground_state": {"method": "r²SCAN", "program": "dft", "energy_above_hull_meV_per_atom": 2, "magnetic_order": "none"}, "notes_on_the_results": {"notes": ["Relaxing moves Sn atoms by up to 1.4 Å, so the values are of a face that has rearranged, and may no longer end as it was cut."]}, "run_times": {"this_property": ["The learned potential PET-OMat, first guess at the structure, which DFT may not use (24 atoms): 13 s on 4 vCPUs (AMD EPYC).", "The learned potential PET-OMat, screening and relaxations of candidate slabs, 3 runs (at most 128 atoms): from 3.7 min (1 face) to 9.8 min (13 faces) on 16 vCPUs, summing to 17 min.", "r²SCAN relaxation in a fixed cell, 6 runs (cell with vacuum): from 51 s (24 atoms, 12 k-points, 7 steps) to 14 min (72 atoms, 8 k-points, 11 steps) on 16 vCPUs, summing to 35 min.", "r²SCAN single point, 8 runs (cell with vacuum): from 9 s (24 atoms, 16 k-points) to 2.0 min (96 atoms, 8 k-points) on 16 vCPUs, summing to 6.8 min.", "r²SCAN single point, 4 runs (24 atoms): from 9 s (48 k-points) to 13 s (40 k-points) on 4 vCPUs (AMD EPYC), summing to 45 s.", "r²SCAN single point with band energies, 3 runs (cell with vacuum): from 51 s (48 atoms, 16 k-points, bands at 38 k-points) to 3.7 min (96 atoms, 8 k-points, bands at 22 k-points) on 16 vCPUs (AMD EPYC), summing to 7.5 min.", "r²SCAN single point with band energies, 2 runs (24 atoms, 24 k-points, bands at 1 k-point): 11 s each on 4 vCPUs (AMD EPYC).", "HSE06 single point with band energies (24 atoms, 24 k-points, bands at 3 k-points): 89 s on 16 vCPUs (AMD EPYC).", "HSE06 single point, 3 runs (cell with vacuum): from 1.8 min (24 atoms, 9 k-points) to 31 min (72 atoms, 3 k-points) on 16 vCPUs (AMD EPYC), summing to 44 min.", "Together these used 30 vCPU-hours.", "These runs were for 3 cuts of its faces together."]}}